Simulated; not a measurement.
{"formula": "PbTe", "space_group": "Fm-3m", "property": "point defect", "of": {"defect": "interstitial Te"}, "method": {"name": "r²SCAN+rVV10 supercell at one k-point, searched from several starting structures in PBEsol, corrected for its size, and set against HSE06's band edges, with the energies of the states that are stable or nearly so from a larger supercell of 128 atoms", "program": "VASP 6.6.1, with our DFT code for the band edges and the permittivity, and pydefect 0.10.1 for the correction", "known_error": "This sort of defect wasn't checked systematically, but donors' levels deeper than 0.1 eV were 0.4 eV from measured ones on average, and anion vacancies' 0.6 eV; formation energies were 0.5 eV off for Schottky and Frenkel pairs, nearly all in halides, and a like calculation of neutral oxygen vacancies was 0.8 eV off; those tests had no larger supercell."}, "notes": ["Charges from +4 to −2 were calculated, in a supercell of 54 atoms whose images lie 13.8 Å apart. There, at one mean-value k-point, away from Γ, VASP relaxed 20 defect structures with PBEsol, and then, with r²SCAN+rVV10, the best at each charge that the defect held. A relaxation stops, often at its first step in the second functional, once it is predicted to gain under 4 meV more in the first or 8 meV in the second, and that gain is counted. One that runs out of steps may have up to 50 meV left. The size correction (after Kumagai and Oba) uses a static permittivity of over 200.", "Only the nearest neighbours are listed, so longer bonds may be left out.", "The remaining notes are on the crystal's structure and ground state.", "The ground state's two gaps alone don't show whether spin–orbit coupling has inverted the bands.", "Without spin–orbit coupling, the gap in r²SCAN+rVV10 of a compound of Pb, Bi or Po can be far wider than the real one, as it is in PbTe and Bi₂Te₃.", "With spin–orbit coupling a gap in r²SCAN+rVV10 is usually too narrow, unless the bands are inverted, so it needn't be nearer the real one than the gap without."], "caution": "Some of these results are doubtful; see the notes after them.", "values": {"host_band_gap_eV": 1.15, "stable_charges": [0], "further_charges_may_be_stable": true, "transition_levels": [], "formation_energy_with_fermi_level_at_valence_band_top_eV": {"0": 2.23, "-2": 4.69}, "formation_energy_with_fermi_level_in_mid_gap_eV": 2.23, "growth_for_these_energies": {"favours_the_defect": "most", "chemical_potentials_from_elements_at_0_K_eV": {"Te": 0.0}, "in_equilibrium_with": ["elemental Te"]}, "opposite_growth": {"chemical_potentials_from_elements_at_0_K_eV": {"Te": -0.98}, "in_equilibrium_with": ["elemental Pb"], "adds_to_formation_energy_eV": 0.98}}, "structure": {"cell": {"a": 6.492}, "sites": [["Pb", "4a", 0, 0, 0], ["Te", "4b", 0.5, 0.5, 0.5]], "relaxed_in": "r²SCAN+rVV10", "starting_structure": "a measured one from the Crystallography Open Database"}, "ground_state": {"method": "r²SCAN+rVV10", "program": "our DFT code", "energy_above_hull_meV_per_atom": 0, "magnetic_order": "none"}, "notes_on_the_results": {"notes": ["Aligned by the mean electrostatic potential, HSE06's valence-band top lies 0.13 eV below r²SCAN+rVV10's, and its conduction-band bottom 0.01 eV above r²SCAN+rVV10's, whose gap is 1.02 eV with the supercell's settings. These values leave out spin–orbit coupling, which narrows the ground state's gap by 0.93 eV. Unless it is said below, a deep level stays put while those edges move, so its depth changes by that edge's shift.", "With r²SCAN+rVV10, VASP also relaxed the states that are stable or nearly so in a larger supercell, of 128 atoms whose images lie 18.4 Å apart, and corrected them likewise. That changed their energies by +0.24 eV at +3, +0.26 eV at +2, +0.14 eV at +1, +0.10 eV at 0 and +0.06 eV at −2. The results include those changes, while the structures and any other state's energy are the first cell's. Counting from the valence-band top, the first cell alone gave (+2/+1) at 0.16 eV; (+1/0) at 0.17 eV. A still larger cell might move the formation energy by up to as much again, either way.", "The defect is neutral at every Fermi level, with no level in the gap. No negative state was found to be stable in the gap (though the crossing (0/−2) lies only 0.08 eV inside the conduction band).", "At a charge of 0, it has 1 Te at 2.68 Å and 3 Pb at 3.03 to 3.06 Å, and one Te atom has moved 1.3 Å away from it.", "At a charge of −2 it or the atoms near it can rearrange, but the best such structure that was found misses being stable by 0.16 eV where it comes nearest: it has 4 Pb at 3.00 Å and 4 Te at 3.26 to 3.32 Å.", "Not every starting structure settled in the search for a distortion that traps a hole at a charge of −2, so a lower state at a charge of −1 may have been missed.", "These further numbers aren't settled. States at a charge of +4 and +1 aren't counted, since a carrier is too loosely held for this method to be trusted on its energy. If they are counted, then by r²SCAN+rVV10's own states, at +4, +3, +2, +1, 0 and −2, (+4/+1) lies 0.12 eV above the valence-band top, and (+1/0) lies 0.13 eV above the valence-band top. A carrier in a wide orbital is counted from its band edge there, and moves with it from r²SCAN to HSE06. The energy of so spread a hole depends on the cell. At its one k-point, the perfect crystal's highest filled level lies 0.29 eV below the valence-band top."]}, "run_times": {"this_property": ["Our DFT code, r²SCAN single point, 2 runs (2 atoms): 3 s (8×8×8 k-mesh) and 6 s (5×5×5 k-mesh) on 4 vCPUs (Intel Xeon).", "Our DFT code, r²SCAN single point with band energies, 3 runs (2 atoms): from 3 s (5×5×5 k-mesh, bands at 47 k-points) to 5 s (5×5×5 k-mesh, bands at 13 k-points) on 4 vCPUs, summing to 12 s.", "Our DFT code, HSE06 single point with band energies (2 atoms, 6×6×6 k-mesh, bands at 1 k-point): 8 s on 16 vCPUs (AMD EPYC).", "Our DFT code, r²SCAN DFPT Γ-point phonons, permittivity and Born charges with their ground state (2 atoms, 7×7×7 k-mesh, 11×11×11 k-mesh for the density and further k-points of its own for the field's response): 38 s on 4 vCPUs (AMD EPYC).", "Our DFT code, r²SCAN DFPT Γ-point phonons with their ground state (2 atoms, 11×11×11 k-mesh): 12 s on 4 vCPUs (AMD EPYC).", "pydefect, finite-size charge corrections, 25 runs: 2 to 3 s each on 4 vCPUs, summing to 51 s.", "Its runs, timed or not, include those on the perfect crystal, and any on an element, but not those behind its hull of competing phases."]}}